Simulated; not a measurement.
{"formula": "GdY2PdPt2In3", "space_group": "Amm2", "property": "electric field gradients and quadrupole couplings", "method": {"name": "r²SCAN", "program": "our DFT code", "known_error": "These runs use our DFT code's usual PAW data, as the ground state did."}, "notes": ["The gradients are for atoms at rest. Vzz is the tensor's principal value of largest size. A coupling is the size of eQVzz/h, for the isotope's tabulated quadrupole moment Q (Stone, IAEA, INDC(NDS)-0833, 2021). A site's number counts its element's sites in the structure's order.", "Spin–orbit coupling is left out, which can move the gradients at and beside Gd, Pt and In. In our tests it moved some heavy elements' by next to nothing, and Bi's in Bi₂Se₃ by over half.", "The gradient at Gd is less sure than the known error says: in our tests on three metals, Gd's was 0.4 to 1.6 times the measured one.", "We haven't compared a gradient at Pt with measurement, so the known error doesn't cover it.", "The gradients are those of the magnetic state, whose order, uneven filling of the orbitals or slight distortion can give a site a gradient or an asymmetry that the structure's symmetry forbids. Where it makes a site's atoms differ, the largest is given. An NQR line leaves out the hyperfine field of that order, which would split it.", "The remaining notes are on the crystal's structure and ground state.", "r²SCAN can choose the wrong magnetic order in a metal."], "caution": "Some of these results are doubtful; see the notes after them.", "structure": {"cell": {"a": 3.834, "b": 13.316, "c": 7.679}, "sites": [["Gd", "2a", 0, 0, 0], ["Y", "4d", 0, 0.2056, 0.3826], ["Pd", "2a", 0, 0, 0.5887], ["Pt", "4e", 0.5, 0.1668, 0.0884], ["In", "2b", 0.5, 0, 0.3326], ["In", "4e", 0.5, 0.1292, 0.7161]], "relaxed_in": "r²SCAN", "starting_structure": "a calculated one from the Open Quantum Materials Database"}, "values": {"sites": {"Gd": {"Vzz_1e21_V_per_m2": 7.79, "asymmetry": 0.44, "isotope": "155Gd", "quadrupole_coupling_size_MHz": 239, "highest_NQR_line_MHz": 124}, "Y": {"Vzz_1e21_V_per_m2": 4.1, "asymmetry": 0.32}, "Pd": {"Vzz_1e21_V_per_m2": 4.46, "asymmetry": 0.23, "isotope": "105Pd", "quadrupole_coupling_size_MHz": 71.2, "highest_NQR_line_MHz": 21.1}, "Pt": {"Vzz_1e21_V_per_m2": 40.9, "asymmetry": 0.04, "Vzz_axis": "along a"}, "In1": {"Vzz_1e21_V_per_m2": -4.73, "asymmetry": 0.27, "isotope": "115In", "quadrupole_coupling_size_MHz": 88.4, "highest_NQR_line_MHz": 14.6}, "In2": {"Vzz_1e21_V_per_m2": -4.66, "asymmetry": 0.45, "isotope": "115In", "quadrupole_coupling_size_MHz": 87.1, "highest_NQR_line_MHz": 14.3}}}, "ground_state": {"method": "r²SCAN", "program": "our DFT code", "energy_above_hull_meV_per_atom": 1, "magnetic_order": "antiferromagnetic", "kind_of_order_is_decided_in_this_method": false}, "notes_on_the_results": {"notes": ["By Löwdin's projections in our DFT code, Pt's d orbitals hold 9.03 electrons, and dxy + dx²−y² − (dxz + dyz)/2 − dz² is −0.01, with z along the axis of Vzz. These counts move charge from anions to cations, so they compare only between sites with like neighbours, and to about 0.03 electron. A positive imbalance makes Vzz more positive, but uneven p orbitals, which aren't counted, often outweigh it.", "The gradient at Pd and Pt is what is left of large parts that cancel. In our repeats of gradients over 0.3 × 10²¹ V/m² that passed our other checks, our DFT code's and VASP's sizes differed by over a quarter at 3 of 36 sites of Pd.", "At Gd, Y, Pd, In1 and In2, a coarser mesh of k-points may change the gradient by up to a quarter, or by 0.04 × 10²¹ V/m² where it is small.", "The remaining notes are on the crystal's structure and ground state.", "The magnetic order is undecided, since the lowest states are too close to rank with confidence."]}, "run_times": {"this_property": ["Our DFT code, r²SCAN single point with electric field gradients (18 atoms, 560 k-points, spin-polarised): 8.9 min on 16 vCPUs (Intel Xeon).", "Our DFT code, r²SCAN single point with electric field gradients on a coarser k-mesh as a check (18 atoms, 245 k-points, spin-polarised): 3.1 min on 16 vCPUs (Intel Xeon).", "Our DFT code, r²SCAN single point (18 atoms, 270 k-points, spin-polarised): 16 min on 16 vCPUs (Intel Xeon).", "Together these used 7.4 vCPU-hours."]}}